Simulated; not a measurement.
{"formula": "Ni2InGa5", "space_group": "Immm", "property": "orbital make-up of the electronic states", "method": {"name": "r²SCAN, with Löwdin's projections of the states", "program": "our DFT code", "known_error": "In our tests on 61 crystals, our DFT code and VASP agreed within 0.05 eV on a centre and 1 point on a share nine times in ten, but another choice of orbitals often changes a share by 10 to 60% of itself, and typically moves a centre by 0.1 eV, or by 0.3 for an early metal's d and 0.7 for a metal's p."}, "notes": ["Our DFT code projects the states on free atoms' orbitals, made orthogonal by Löwdin's method, and our own script averages over energy, so counts and shares are approximate.", "A shell's centre is the mean energy of the middle 80% of its filled states, over all its element's atoms, and its marks are the means around their 10% and 90% points. Its count includes its share of the bonds, so a formally empty shell has one too.", "Energies are from the Fermi level, and states are counted down to −12 eV, or −17 for In 5s, In 5p, Ga 4s and Ga 4p. A shell may have gaps between its marks, so its centre is a mean and needn't be a level. Weight in a distant band can pull a mark far out, and the centre too.", "Densities of states are of both spins, and are converged to about 5%, except beside narrow peaks and in dips. Those at the Fermi level are averaged over about 0.1 eV, so beside a steep edge they take in its tail.", "The rest of the states lies in shells that aren't named, such as most elements' outer s, or in no orbital, as between the atoms. Most metals' empty p shells aren't projected on, so their neighbours' counts and shares take in part of that weight.", "These states are calculated without spin–orbit coupling, which would split In 5p."], "structure": {"cell": {"a": 3.733, "b": 7.798, "c": 8.638}, "sites": [["Ni", "4i", 0, 0, 0.2269], ["In", "2b", 0, 0.5, 0.5], ["Ga", "2c", 0.5, 0.5, 0], ["Ga", "8l", 0, 0.3134, 0.1592]], "relaxed_in": "r²SCAN", "starting_structure": "a calculated one from the Alexandria database"}, "values": {"filled_shells": {"Ni 3d": {"electrons_per_atom": 8.9, "centre_eV": -2.28, "lower_mark_eV": -3.6, "upper_mark_eV": -1.2}, "In 5s": {"electrons_per_atom": 1.2, "centre_eV": -5.05, "lower_mark_eV": -8.2, "upper_mark_eV": -1.7}, "In 5p": {"electrons_per_atom": 1.7, "centre_eV": -3.63, "lower_mark_eV": -9.0, "upper_mark_eV": -0.6}, "Ga 4s": {"electrons_per_atom": 1.1, "centre_eV": -6.61, "lower_mark_eV": -10.8, "upper_mark_eV": -2.0}, "Ga 4p": {"electrons_per_atom": 2.1, "centre_eV": -4.36, "lower_mark_eV": -9.3, "upper_mark_eV": -0.9}}, "states_at_the_fermi_level_per_eV_per_atom": 0.32, "mean_states_per_eV_per_atom_in_ranges_from_the_fermi_level": {"−1.5 to 0 eV": 0.49, "−0.3 to 0 eV": 0.35, "0 to 0.3 eV": 0.3, "0 to 1.5 eV": 0.33}, "shares_at_the_fermi_level_percent": {"Ga 4p": 38, "Ni 3d": 30, "Ga 4s": 15, "In 5p": 10, "In 5s": 3, "the rest": 5}, "states_at_the_fermi_level_per_eV_per_atom_of_its_element": {"Ni 3d": 0.38, "In 5s": 0.084, "In 5p": 0.25, "Ga 4s": 0.076, "Ga 4p": 0.19}}, "ground_state": {"method": "r²SCAN", "program": "our DFT code", "energy_above_hull_meV_per_atom": 112, "magnetic_order": "none"}, "notes_on_the_results": {"notes": ["Within 1.5 eV of the Fermi level the density of states, per eV and atom and averaged over about 0.1 eV, is highest (1.21) at the lower end of that range. Within 1.5 eV of the Fermi level it is lowest (0.28) at +0.30 eV."]}, "run_times": {"this_property": ["Our DFT code, r²SCAN single point with density of states (8 atoms, 11×11×11 k-mesh, 20×20×20 k-mesh for the density of states): 35 s on 16 vCPUs (AMD EPYC)."]}}